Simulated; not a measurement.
{"formula": "SrVO3Cl", "space_group": "Pnma", "property": "large polarons", "method": {"name": "r²SCAN, by Fröhlich's model and Feynman's solution of it, from the band masses, the Born charges and the vibrations at Γ", "program": "dft", "known_error": "In our tests on six simple semiconductors and halides, the electrons' coupling lay within 20% of the value that follows from measurements in five (listed by Devreese, arXiv:cond-mat/0004497) and was half of it in CuCl (whose measured phonon we took from memory), and holes, edges of d or f bands and compounds of Pb, Bi or Po weren't tested."}, "notes": ["Masses are in electron masses, at the polar phonons' energy from each band edge, and α is the Fröhlich coupling. The model leaves out short-range forces, which can trap a carrier whatever its α.", "The remaining notes are on the crystal's structure and ground state.", "In our tests on thirteen oxides of pentavalent V, the gap in r²SCAN was from 13% narrower than the measured one to 30% wider, and more often wider."], "caution": "Some of these results are doubtful; see the notes after them.", "values": {"electron_frohlich_coupling": 5.64, "electron_polaron_binding_meV": null, "electron_polaron_mass_m_e": null, "hole_frohlich_coupling": 6.09, "hole_polaron_binding_meV": null, "hole_polaron_mass_m_e": null, "mean_longitudinal_polar_phonon_meV": 51}, "structure": {"cell": {"a": 10.11, "b": 5.254, "c": 6.965}, "sites": [["Sr", "4c", 0.1921, 0.25, 0.0967], ["V", "4c", 0.0416, 0.25, 0.5544], ["O", "4c", 0.1409, 0.25, 0.7346], ["O", "8d", 0.0996, 0.5075, 0.4047], ["Cl", "4c", 0.393, 0.25, 0.4321]], "relaxed_in": "r²SCAN", "starting_structure": "a calculated one from the Materials Project"}, "ground_state": {"method": "r²SCAN", "program": "dft", "energy_above_hull_meV_per_atom": 0, "magnetic_order": "none"}, "notes_on_the_results": {"notes": ["ε∞ is 3.88 and ε₀ is 13.7, and 1/ε∞ − 1/ε₀, as a mean over directions, is 0.181. The longitudinal polar modes that screen most lie between 23 and 94 meV. One mean stands for them only roughly.", "Electrons, at Γ: the conductivity mass is 2.8, and α uses ⟨√m⟩² = 3.2. Summed over the polar modes, α is 5.64, and with a mean phonon of 49 meV the length √(ħ/2mω) is 4.9 Å. The polaron is bound by 305 meV, and its mass is 25. With the band's anisotropy, the coupling is taken to add to the polaron's mass as α = 6.37 would in a round band. By direction and band, the masses run from about 1.4 to 6.6 or more, so one mass stands for them only roughly. The polaron's binding and mass count as no value, since so strongly coupled a carrier may well trap itself and hop, which a large polaron's model doesn't describe.", "Holes, at Γ: the conductivity mass is 2.5, and α uses ⟨√m⟩² = 3.6, over 2 bands. Summed over the polar modes, α is 6.09, and with a mean phonon of 47 meV the length √(ħ/2mω) is 4.7 Å. The polaron is bound by 324 meV, and its mass is 120. With the band's anisotropy, the coupling is taken to add to the polaron's mass as α = 8.58 would in a round band. The bands' mixing, which is left out, would make the polaron heavier. By direction and band, the masses run from about 0.81 to 34 or more, so one mass stands for them only roughly. The polaron's binding and mass count as no value, since so strongly coupled a carrier may well trap itself and hop, which a large polaron's model doesn't describe."]}, "run_times": {"this_property": ["r²SCAN DFPT Γ-point phonons, permittivity and Born charges with their ground state (24 atoms, 54 k-points, further k-points of its own for the field's response): 46 s on 16 vCPUs (AMD EPYC).", "r²SCAN single point with band energies (24 atoms, 36 k-points, bands at 56 k-points): 7 s on 16 vCPUs (AMD EPYC).", "Together these used 14 vCPU-minutes."]}}